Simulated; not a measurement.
{"formula": "Bi3W2SbO12", "space_group": "P1", "property": "Pockels effect", "method": {"name": "r²SCAN perturbation theory for χ⁽²⁾, the Raman tensors, the Born charges and the vibrations at Γ, in a clamped cell at 0 K and at low optical frequency", "program": "The DFT code, with our own scripts for combining those by Veithen, Gonze and Ghosez's formula", "known_error": "In our tests on ten bulk crystals with gaps over 1.5 eV in r²SCAN, a main entry was typically 16% from the measured one and 0.6 to 1.3 times it, but three or four times off against films of AlN and GaN, and other entries were rougher."}, "notes": ["r is in Voigt's notation, with x along a, y along b and z normal to both. Symmetry gives the entries that aren't listed, and all change sign in the inverted crystal.", "Each largest value is over all polarisations of the light and directions of the field. The field's sense, which isn't given, is the one that makes r positive, and its parts' signs follow that.", "A field E changes the refractive index n by −n³rE/2.", "The electrons' and the ions' parts are given for the six largest entries only.", "Where a cation has a lone pair, as Pb, Bi and Sn can, r²SCAN can greatly overstate the polar distortion, as it did in PbTiO₃ and Sn₂P₂S₆.", "The tests that give the known error had no compound of Bi.", "The values leave out spin–orbit coupling."], "structure": {"cell": {"a": 5.466, "b": 5.514, "c": 8.752, "alpha": 108.64, "beta": 89.99, "gamma": 90.58}, "sites": [["Bi", "1a", 0, 0, 0], ["Bi", "1a", 0.0536, 0.3608, 0.6887], ["Bi", "1a", 0.5027, 0.8547, 0.6869], ["W", "1a", 0.0215, 0.7261, 0.3414], ["W", "1a", 0.5266, 0.2282, 0.34], ["Sb", "1a", 0.5604, 0.4882, 0.9894], ["O", "1a", 0.1015, 0.9047, 0.556], ["O", "1a", 0.2456, 0.7313, 0.8326], ["O", "1a", 0.2402, 0.4771, 0.3058], ["O", "1a", 0.2977, 0.9818, 0.3031], ["O", "1a", 0.3091, 0.2354, 0.839], ["O", "1a", 0.4478, 0.402, 0.5556], ["O", "1a", 0.5907, 0.2005, 0.1239], ["O", "1a", 0.7489, 0.7153, 0.8455], ["O", "1a", 0.789, 0.0612, 0.3757], ["O", "1a", 0.753, 0.5637, 0.3808], ["O", "1a", 0.7968, 0.2287, 0.8515], ["O", "1a", 0.9534, 0.6885, 0.1253]], "relaxed_in": "r²SCAN", "starting_structure": "a calculated one from the Materials Project"}, "values": {"largest_r_pm_per_V": 20.3, "largest_n3r_pm_per_V": 274, "largest_n3r_over_the_permittivity_along_the_field_pm_per_V": 5.34, "of_the_largest_r": {"light_polarised": "at θ = 49° from z and φ = −84° from x", "field": "at θ = 43° from z and φ = −93° from x", "electrons_part_pm_per_V": 1.31, "ions_part_pm_per_V": 19.0, "clamped_permittivity_along_the_field": 79.1, "vibrations_that_give_most": [{"frequency_cm-1": 42, "part_pm_per_V": 9.75, "kinetic_energy": "33% on O, 30% on Bi and 28% on Sb"}, {"frequency_cm-1": 275, "part_pm_per_V": 2.24, "kinetic_energy": "90% on O"}]}, "of_the_largest_n3r_over_the_permittivity": {"light_polarised": "at θ = 71° from z and φ = 46° from x", "field": "at θ = 71° from z and φ = 48° from x", "refractive_index": 2.375, "r_pm_per_V": 16.6, "electrons_part_pm_per_V": 1.28, "ions_part_pm_per_V": 15.3, "clamped_permittivity_along_the_field": 41.7, "vibrations_that_give_most": [{"frequency_cm-1": 57, "part_pm_per_V": 3.58, "kinetic_energy": "39% on Bi, 34% on W and 20% on O"}, {"frequency_cm-1": 42, "part_pm_per_V": 2.4, "kinetic_energy": "33% on O, 30% on Bi and 28% on Sb"}]}, "r_pm_per_V": {"r22": -14.3, "r12": -11.7, "r43": -9.98, "r32": -9.67, "r61": -9.46, "r33": 5.47, "r23": 4.6, "r31": -2.74, "r52": -1.78, "r21": -1.73, "r13": 1.55, "r51": -1.49, "r42": 1.46, "r63": -0.87, "r11": -0.83, "r41": -0.52, "r62": -0.35, "r53": -0.05}, "electrons_parts_pm_per_V": {"r22": -1.49, "r12": -0.75, "r43": -0.74, "r32": -0.7, "r61": -0.78, "r33": 0.16}, "ions_parts_pm_per_V": {"r22": -12.8, "r12": -11.0, "r43": -9.24, "r32": -8.96, "r61": -8.68, "r33": 5.31}, "refractive_indices_for_light_polarised": {"at θ = 80° from z and φ = 108° from x": 2.335, "at θ = 82° from z and φ = −160° from x": 2.382, "at θ = 13° from z and φ = −31° from x": 2.41}}, "ground_state": {"method": "r²SCAN", "program": "dft", "energy_above_hull_meV_per_atom": 8, "magnetic_order": "none"}, "notes_on_the_results": {"notes": ["The electrons' response keeps r²SCAN's own gap, which is about 2.1 eV on its k-mesh, though a mesh can miss the band edges. The cell is clamped, as above its acoustic resonances, so the part that a piezoelectric strain adds is left out.", "An assumed error of 0.06 eV/Å² in the force constants could change the largest r by about 2.62 pm/V.", "The product n³r is largest for about the same light and field as r.", "The remaining notes are on the crystal's structure and ground state.", "Without spin–orbit coupling, a wide gap in r²SCAN of an oxide of Bi is typically within about 10% of the measured edge of absorption."]}, "run_times": {"this_property": ["r²SCAN DFPT Raman tensors and χ⁽²⁾ with their ground state (18 atoms, 60 k-points, further k-points of its own for the field's response): 5.1 min on 16 vCPUs (Intel Xeon).", "r²SCAN DFPT Γ-point phonons, permittivity and Born charges with their ground state (18 atoms, 72 k-points, further k-points of its own for the field's response): 78 s on 16 vCPUs (AMD EPYC).", "r²SCAN DFPT Γ-point phonons with their ground state (18 atoms, 240 k-points): 8.2 min on 16 vCPUs (AMD EPYC).", "Together these used 3.9 vCPU-hours."]}}